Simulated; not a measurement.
{"formula": "Nb3Se5Cl7", "space_group": "P2_1/m", "property": "relaxed structure and ground state", "method": {"name": "PBEsol", "program": "dft", "in_general": "The crystal is relaxed with density functional theory in a plane-wave PAW code, using PBEsol, a GGA functional, with spin. DFT starts from a learned potential's guess (PET-MAD or PET-OMat) where that lies near the starting structure, and from the starting structure too where the guess goes far. A few collinear magnetic orders are tried wherever a moment survives, and the relaxation keeps the starting symmetry unless such an order lowers it. All this is at 0 K, for perfectly ordered crystals, without zero-point energy, spin–orbit coupling, a Hubbard U or long-range dispersion forces."}, "values": {"volume_Å3_per_atom": 25.88, "density_g_per_cm3": 3.94, "formation_energy_eV_per_atom": -1.058, "band_gap_eV": 0.87, "least_direct_gap_eV": 0.89, "magnetic_order": "none"}, "structure": {"cell": {"a": 7.979, "b": 12.53, "c": 8.272, "beta": 110.14}, "sites": [["Nb", "2e", 0.1029, 0.25, 0.0121], ["Nb", "4f", 0.4747, 0.1105, 0.4393], ["Se", "2e", 0.0781, 0.25, 0.7297], ["Se", "4f", 0.219, 0.532, 0.3649], ["Se", "4f", 0.3243, 0.0267, 0.6458], ["Cl", "2e", 0.2164, 0.25, 0.3643], ["Cl", "2e", 0.5555, 0.25, 0.6792], ["Cl", "2e", 0.6633, 0.25, 0.3599], ["Cl", "4f", 0.0951, 0.6171, 0.9772], ["Cl", "4f", 0.3483, 0.1161, 0.1036]], "relaxed_in": "PBEsol", "starting_structure": "a measured one from the Crystallography Open Database", "before_relaxation": {"space_group": "P2_1/m", "cell": {"a": 7.599, "b": 12.675, "c": 8.051, "beta": 106.27}, "sites": [["Nb", "2e", 0.0939, 0.25, 0.0223], ["Nb", "4f", 0.4767, 0.11, 0.4392], ["Se", "2e", 0.0697, 0.25, 0.7369], ["Se", "4f", 0.213, 0.5303, 0.3756], ["Se", "4f", 0.315, 0.0265, 0.657], ["Cl", "2e", 0.2108, 0.25, 0.375], ["Cl", "2e", 0.5545, 0.25, 0.6819], ["Cl", "2e", 0.6762, 0.25, 0.3532], ["Cl", "4f", 0.1094, 0.6164, 0.9596], ["Cl", "4f", 0.354, 0.1182, 0.0983]]}}, "measured": ["Measured at an unlisted temperature: a = 7.599 Å, b = 12.675 Å, c = 8.051 Å and β = 106.27° (Rijnsdorp and Jellinek, Journal of Solid State Chemistry 28, 149, 1979; COD 1525157). The relaxed volume is 4.3% larger. In the measured cell, the relaxed fractional coordinates put every atom within 0.21 Å of its measured place."], "notes_on_the_results": {"notes": ["Relaxed Nb₃Se₅Cl₇: space group P2_1/m, 30 atoms in the primitive cell, 25.88 Å³ per atom, 3.94 g/cm³", "Neighbours: Nb1 has 1 Se at 2.28 Å and 5 Cl (2 at 2.32, 2 at 2.49 and 1 at 2.74 Å) [NbSeCl₅ octahedron, uneven bonds, angles 75 to 103°]. Nb2 has 4 Cl (1 at 2.54, 1 at 2.55 and 2 at 2.61 Å), 4 Se (2 at 2.61 and 2 at 2.62 Å) and 1 Nb at 2.93 Å. Se1 has 1 Nb at 2.28 Å. Se2 and Se3 have 1 Se at 2.30 Å and 2 Nb at 2.61 to 2.62 Å. Cl1 has 3 Nb (2 at 2.61 and 1 at 2.74 Å). Cl2, Cl3 and Cl5 have 2 Nb at 2.49 to 2.61 Å (86 to 108° apart). Cl4 has 1 Nb at 2.32 Å.", "The strongest bonds, judged by their lengths, form chains, and the shortest contact between those is Se–Cl at 3.20 Å.", "Formation energy: −1.058 eV per atom, from bcc Nb (space group Im-3m), trigonal Se (space group P3_121) and Cl₂ molecules.", "Magnetism: no moments. No lower state came from starting with parallel or opposed spins.", "Band gap (PBEsol): 0.87 eV, indirect, from the zone-boundary point k = (0.5, 0, 0) to the zone-boundary point k = (0, 0, 0.5). The least direct gap is 0.89 eV, at the zone-boundary point k = (0.5, 0, 0). Here k is in the reciprocal axes of the conventional cell."]}, "run_times": {"this_calculation": ["PBEsol single point, 2 runs (30 atoms): 11 s (20 k-points, light settings) and 31 s (12 k-points, spin-polarised) on 4 vCPUs (AMD EPYC).", "PBEsol single point, 2 runs (30 atoms): 10 s (20 k-points, spin-polarised, light settings) and 11 s (64 k-points) on 16 vCPUs (AMD EPYC).", "PBEsol relaxation, 3 runs (30 atoms): from 17 s (12 k-points, 12 steps) to 18 s (48 k-points, 2 steps) on 16 vCPUs, summing to 52 s.", "PBEsol single point with band energies, 3 runs (30 atoms, 32 k-points): from 15 s (bands at 20 k-points) to 31 s (bands at 45 k-points) on 16 vCPUs (AMD EPYC), summing to 72 s.", "Together these used 41 vCPU-minutes."]}}